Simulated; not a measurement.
{"formula": "ScTi2Ga4", "space_group": "I4/mmm", "property": "Bader charges", "method": {"name": "r²SCAN, with Bader's analysis of the density", "program": "our DFT code", "known_error": "In our tests on over 100 crystals, our DFT code's and VASP's mean charges of an element differed by 0.01 e in the median, and by about 0.3 e at most, in perchlorates, where our DFT code's match a calculation with all the electrons."}, "notes": ["A Bader charge is not an oxidation state: in a salt it's usually smaller, and in an alloy it also counts how the atoms share the space.", "Our own script averages the atoms' charges, and gives any maximum of the density on a bond between two like atoms of a non-metal or metalloid to those atoms.", "Electrons between the atoms, as in an electride, count as an atom's unless the density has a maximum there.", "The remaining notes are on the crystal's structure and ground state.", "r²SCAN can give a metal moments that are too large, or that the real one lacks, and can choose the wrong order."], "values": {"mean_charges_e": {"Sc": 1.51, "Ti": 1.07, "Ga": -0.91}, "mean_basin_volumes_Å3": {"Sc": 12.2, "Ti": 11.8, "Ga": 20.5}}, "structure": {"cell": {"a": 6.552, "c": 5.484}, "sites": [["Sc", "2a", 0, 0, 0], ["Ti", "4d", 0, 0.5, 0.25], ["Ga", "8h", 0.3014, 0.3014, 0]], "relaxed_in": "r²SCAN", "starting_structure": "a calculated one from the Materials Project"}, "ground_state": {"method": "r²SCAN", "program": "our DFT code", "energy_above_hull_meV_per_atom": 0, "magnetic_order": "antiferromagnetic"}, "run_times": {"this_property": ["Our DFT code, r²SCAN single point with Bader charges, 2 runs (14 atoms, 384 k-points, spin-polarised): 22 to 32 s each on 16 vCPUs (Intel Xeon)."]}}